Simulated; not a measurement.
{"formula": "BaLa2O4", "space_group": "Pnma", "property": "doping limits", "method": {"name": "r²SCAN supercells of the charged native defects, at one k-point, relaxed in VASP, given their energies by single points in our DFT code, corrected for their size, and set against HSE06's band edges", "program": "VASP 6.6.1 for the supercells' structures, with our DFT code for their energies, our DFT code for the band edges and the permittivity, and pydefect 0.10.1 for the correction", "known_error": "Where two crystals' limits differed by 0.75 eV or more, the one with the lower value had reached the higher measured carrier density in 26 of 26 p-type pairs, mostly against three oxides, and 36 of 47 n-type ones, and in wide gaps the limits can be too hopeful by 0.7 eV or more. Those tests had VASP's energies for the supercells, and not our DFT code's. The cells weren't relaxed again in our DFT code, which would usually change the energies only slightly."}, "notes": ["The limits are from vacancies of Ba, La and O; interstitial Ba, La and O; the antisites O on Ba, O on La, Ba on O, La on O, La on Ba and Ba on La. Of the sites of O, only three were calculated. Net charges are in brackets, with any spin. With its electrons paired, each is taken at its usual charges, or, if it has none, at growing charges of both signs, up to one that is too great for it, and beyond 4 only as far as its ions' full charges lead. Unpaired electrons are tried where one of those states has a level for them. A listed state needn't be the defect's stable one anywhere in the gap, and at a high charge may include carriers that the host traps beside it. The supercell has 84 atoms, and its images lie 10.7 Å apart. There, at one mean-value k-point, away from Γ, VASP relaxed 97 defect structures with PBEsol, and then, with r²SCAN, each defect's best at each charge that it held. A relaxation stops, often at its first step in the second functional, once it is predicted to gain under 4 meV more in the first or 8 meV in the second, and that gain is counted. One that runs out of steps may have up to 50 meV left. The size correction (after Kumagai and Oba) uses a static permittivity of 24 to 32 by axis.", "A limit is the Fermi level at which the first of these native defects costs nothing, and says nothing of whether a dopant dissolves or is shallow.", "The remaining notes are on the crystal's structure and ground state.", "The gap in r²SCAN is typically 20 to 30% too narrow, by our tests."], "caution": "Some of these results are doubtful; see the notes after them.", "structure": {"cell": {"a": 10.715, "b": 3.703, "c": 12.652}, "sites": [["Ba", "4c", 0.2508, 0.25, 0.1456], ["La", "4c", 0.0733, 0.25, 0.8851], ["La", "4c", 0.0844, 0.25, 0.3886], ["O", "4c", 0.0684, 0.25, 0.5778], ["O", "4c", 0.2852, 0.25, 0.8219], ["O", "4c", 0.3726, 0.25, 0.5164], ["O", "4c", 0.4915, 0.25, 0.2837]], "relaxed_in": "r²SCAN", "starting_structure": "a calculated one from the Materials Project"}, "values": {"host_band_gap_eV": 4.55, "p_type_limit_above_valence_band_eV": 0.83, "n_type_limit_below_conduction_band_eV": 0.23, "growth_for_these_limits": "the best for each doping"}, "ground_state": {"method": "r²SCAN", "program": "our DFT code", "energy_above_hull_meV_per_atom": 0, "magnetic_order": "none"}, "notes_on_the_results": {"notes": ["Aligned by the mean electrostatic potential, HSE06's valence-band top lies 0.72 eV below r²SCAN's, and its conduction-band bottom 0.25 eV above r²SCAN's, whose gap is 3.58 eV with the supercell's settings. The chemical potentials are bounded by the crystal's competing phases, calculated in our DFT code with r²SCAN at 0 K, and by O₂ at 1000 K and 1 bar, with free energies from CODATA and the NIST-JANAF tables. Any lower form of its own formula is ignored.", "The formation energies and limits are from single points in our DFT code with r²SCAN, at the same k-point, on the structures that VASP relaxed in that functional. The elements' energies are our DFT code's too, as the chemical potentials are. The structures, the spins and the orbitals that decide which states count are VASP's. So are r²SCAN's own gap and band edges above. For La on O (2−, spin 1/2) our DFT code didn't reach VASP's electronic state, so the energy is VASP's, plus the two codes' difference at that defect's nearest other charge, if it has one.", "p-type limit: 0.83 eV, counted from the valence-band top into the gap. With the Fermi level there, the O vacancy (2+) and La on Ba (+) cost nothing. This is in the growth that favours p-type doping most, with chemical potentials, counted from the elements at 0 K, of −4.47 eV for Ba, −7.58 eV for La and −1.10 eV for O, in equilibrium with O₂ gas at 1000 K and 1 bar.", "In that growth, with the Fermi level at the valence-band top, the formation energies, in the order in which the donors would pin it, are −1.66 eV for the O vacancy (2+), −0.83 eV for La on Ba (+), −0.91 eV for Ba on O (4+), −0.01 eV for La on O (5+), 1.69 eV for interstitial Ba (3+, spin 1/2), 2.35 eV for La on O (4+, spin 1/2), 3.00 eV for Ba on O (3+, spin 1/2), 1.45 eV for the O vacancy (+, spin 1/2), 5.60 eV for La on O (3+), 7.11 eV for Ba on O (2+), 9.55 eV for La on O (2+, spin 1/2), 4.83 eV for O on La (+, spin 1), 11.30 eV for Ba on O (+, spin 1/2) and 13.82 eV for La on O (+). The energy of interstitial Ba (2+) isn't given, since its structure may not be the lowest. The energy of interstitial La (3+) isn't given, since its structure may not be the lowest. Around the O vacancy (2+), its 3 nearest La (at first 2.36 to 2.40 Å away) move by 0.1 to 0.3 Å outwards.", "n-type limit: 0.23 eV, counted from the conduction-band bottom into the gap. With the Fermi level there, Ba on La (−) costs nothing. This is in the growth that favours n-type doping most, with chemical potentials, counted from the elements at 0 K, of 0.00 eV for Ba, −0.79 eV for La and −5.61 eV for O, in equilibrium with elemental Ba and solid La₂O₃ from the Materials Project.", "In that growth, with the Fermi level at the conduction-band bottom, the formation energies, in the order in which the acceptors would pin it, are −0.23 eV for Ba on La (−), 0.17 eV for the Ba vacancy (2−), 0.74 eV for the La vacancy (3−), 1.61 eV for O on Ba (4−), 4.10 eV for O on La (5−), 4.65 eV for O on La (4−, spin 1/2), 3.99 eV for O on Ba (3−, spin 1/2), 5.77 eV for La on O (3−, spin 1), 4.07 eV for the La vacancy (2−, spin 1/2), 6.35 eV for O on La (3−), 5.64 eV for La on O (2−, spin 1/2), 5.83 eV for O on Ba (2−), 6.20 eV for Ba on O (2−, spin 1), 3.12 eV for interstitial O (−, spin 1/2), 9.61 eV for O on La (2−, spin 1/2), 5.96 eV for La on O (−), 6.39 eV for Ba on O (−, spin 3/2) and 13.01 eV for O on La (−). The energy of interstitial O (2−) isn't given, since its structure may not be the lowest. Where a defect costs more at a greater charge, by these energies it never takes that charge with the Fermi level in the gap. Ba on La (−) has 6 O at 2.60 to 2.77 Å, where La had 6 O at 2.40 to 2.51 Å.", "HSE06 often falls short in a gap this wide. DD-RSH-CAM, a hybrid whose exact exchange follows the crystal's screening in r²SCAN, puts the band edges 5.7 eV apart, by our DFT code and without spin–orbit coupling. In oxides that is often 0.5 eV or more too wide. With its edges in place of HSE06's, the same defects would give a p-type limit of 1.61 eV and an n-type limit of 0.62 eV. In our tests on four oxides and nitrides, published n-type limits lay within about 0.2 eV of DD-RSH-CAM's, and three p-type ones between the two hybrids'.", "O on Ba (2+), O on Ba (+), O on La (3+), O on La (2+) and O on Ba (−) are left out, since each doesn't hold that charge here, and takes electrons from the valence band or from distant atoms. Ba on O (4−) and Ba on O (3−) are left out, since each doesn't hold that charge here, and gives electrons to the conduction band or to distant atoms. Whether a defect holds a charge was tested only in PBEsol or r²SCAN, so a state that is left out might be held with the Fermi level between r²SCAN's band edge and HSE06's. The n-type limit lies beyond r²SCAN's own band edge, so such a state could pin the Fermi level sooner. One of the runs for each of O on Ba (4−), O on La (−), O on La (3−), O on La (5−) and O on La (2−, spin 1/2) gave no usable energy, so a cheaper form may have been missed. A hole or an electron in a wide orbital that is made of a band's own states is taken to move with that band's edge from r²SCAN to HSE06. The formation energies above include that change, which is 0.72 eV for interstitial Ba (3+, spin 1/2).", "The remaining notes are on the crystal's structure and ground state.", "Learned potentials relaxed some other structures of this formula and put them higher, and DFT didn't calculate them, so one may still be lower."]}, "run_times": {"this_property": ["Our DFT code, r²SCAN single point, 37 runs: from 20 s (84 atoms, 1 k-point) to 8.1 min (84 atoms, 1 k-point, spin-polarised, charged cell) on 4 vCPUs, summing to 73 min.", "Our DFT code, HSE06 single point with band energies (28 atoms, 12 k-points, bands at 2 k-points): 4.3 min on 16 vCPUs (AMD EPYC).", "Our DFT code, r²SCAN single point with band energies (28 atoms, 48 k-points, bands at 4 k-points): 13 s on 16 vCPUs (AMD EPYC).", "Our DFT code, r²SCAN DFPT Γ-point phonons, permittivity and Born charges with their ground state (28 atoms, 20 k-points, further k-points of its own for the field's response): 88 s on 16 vCPUs (AMD EPYC).", "pydefect, finite-size charge corrections, 131 runs: 2 to 4 s each on 4 vCPUs, summing to 5.4 min.", "Our DFT code, r²SCAN DFPT permittivity and Born charges with their ground state (28 atoms, 20 k-points, further k-points of its own for the field's response): 27 s on 16 vCPUs (AMD EPYC).", "Our DFT code, RPA@r²SCAN dielectric matrix at one q-point with its ground state (28 atoms, 3 k-points, 2,094 empty bands, 100 eV screening cutoff): 95 s on 16 vCPUs (AMD EPYC).", "Our DFT code, DD-RSH-CAM single point (28 atoms, 12 k-points): 3.2 min on 16 vCPUs (AMD EPYC).", "Our DFT code, DD-RSH-CAM's screened stand-in single point with band energies (28 atoms, 12 k-points, bands at 2 k-points): 4.5 min on 16 vCPUs (AMD EPYC).", "Its runs, timed or not, include those on the perfect crystal, and any on an element, but not those behind its hull of competing phases."]}}